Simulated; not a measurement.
{"formula": "Al8SbAs7", "space_group": "F-43m", "property": "a dopant's or impurity's charge states, levels and formation energy", "of": {"defect": "interstitial Cu"}, "series": ["Guests between the atoms in Al8SbAs7 (F-43m)", "Cu between the atoms in different crystals"], "results": {"r²SCAN": {"method": {"name": "r²SCAN supercell at one k-point, searched from several starting structures in PBEsol, corrected for its size, and set against HSE06's band edges, with the energies of the states that are stable or nearly so from a larger supercell of 128 atoms at four k-points", "program": "VASP 6.6.1 for the supercells and the alignment of the band edges, and our DFT code for the host's permittivities, gap in HSE06 and competing phases, with our own scripts for the search, the relaxations and the size correction", "known_error": "As it's run here, against 10 measured levels of interstitials (all in Si or Ge), this method was 0.08 eV off on average, or 7% of the gap (18% at worst), where guessing mid-gap is 27% off. Any that it didn't find in the gap (2) count as at its edge. That passed our mark. The tests of the method as it's run here weren't blind: the calculation, and our rules for which values count, were refined after results on those cases had been seen, though nothing was fitted to them. Formation energies were checked only for 8 interstitial 3d metals in Si, and were 0.43 eV (16%) from measured ones on average, and mostly too low.", "formation_energies": "They are VASP's, all shifted by under 0.01 eV, which is our DFT code's difference from it on single points at a charge of +1, each with its own elements. That is because VASP's PAW files here are lighter."}, "values": {"host_band_gap_in_HSE06_eV": 1.65, "stable_charges": [1, 0], "transition_levels": [{"charges": "+1/0", "rests_on": "a hydrogen-like model with r²SCAN's band mass", "above_valence_band_eV": 1.62, "below_conduction_band_eV": 0.03, "kind": "shallow donor"}], "formation_energy_with_fermi_level_at_valence_band_top_eV": {"+1": 0.5, "0": 2.12, "-1": 3.91}, "formation_energy_with_fermi_level_in_mid_gap_eV": 1.33, "growth_for_these_energies": {"favours_the_defect": "most", "chemical_potentials_from_elements_at_0_K_eV": {"Cu": -0.09}, "in_equilibrium_with": ["the phases into which the crystal would decompose, in its place", "elemental Sb", "solid Cu₉Al₄ from the Materials Project", "solid AlSb from the Materials Project"]}}, "bader_charges": {"method": "Bader's partition of r²SCAN's density in our DFT code, on VASP's structures and spins, in units of e. They are usually much smaller than formal charges.", "by_the_cell's_charge": {"+1": {"guest": 0.2, "nearest_neighbours": [{"element": "Al", "count": 6, "mean_charge": 2.08, "in_the_perfect_crystal": 2.08}, {"element": "Sb", "count": 1, "mean_charge": -1.86, "in_the_perfect_crystal": -1.97}, {"element": "As", "count": 3, "mean_charge": -2.01, "in_the_perfect_crystal": -2.09}]}}}, "second_code": {"method": "Our DFT code repeated the stable states in r²SCAN as single points on VASP's structures and spins, with its own PAW files and its own energies of the elements. It then searched each for a lower electronic state, with the spin free and the atoms held. The structures, the band edges, any change in a larger supercell and any hydrogen-like estimate are taken from the first calculation, so those aren't checked.", "formation_energy_from_the_elements_in_mid_gap": {"VASP_eV": 1.23, "dft_eV": 1.24, "difference_as_percent": 0.2}, "search_by_charge": {"+1": "It found no state more than 0.05 eV lower."}}}, "HSE06": {"method": {"name": "HSE06 supercell at one k-point, with the atoms relaxed from where r²SCAN left them after a search in PBEsol, and corrected for its size, with r²SCAN's changes of energy in a larger supercell of 128 atoms at four k-points", "program": "Our DFT code, after the semilocal runs in VASP 6.6.1, with our own scripts for the search, the relaxations and the size correction", "known_error": "As it's run here, against 9 measured levels of interstitials (all in Si or Ge), this method was 0.13 eV off on average, or 12% of the gap (28% at worst), where guessing mid-gap is 26% off. Any that it didn't find in the gap (2) count as at its edge. That missed our pass mark, since it lacked over a fifth of the levels. It gave no value for 1 more. The tests of the method as it's run here weren't blind: the calculation, and our rules for which values count, were refined after results on those cases had been seen, though nothing was fitted to them."}, "values": {"host_band_gap_eV": 1.66, "stable_charges": [1, 0], "transition_levels": [{"charges": "+1/0", "rests_on": "a hydrogen-like model with r²SCAN's band mass", "above_valence_band_eV": 1.63, "below_conduction_band_eV": 0.03, "kind": "shallow donor"}]}}, "DD-RSH-CAM": {"method": {"name": "DD-RSH-CAM supercell at one k-point, with the atoms relaxed from where r²SCAN left them after a search in PBEsol, and corrected for its size, with r²SCAN's changes of energy in a larger supercell of 128 atoms at four k-points", "program": "Our DFT code, after the semilocal runs in VASP 6.6.1, with our own scripts for the search, the relaxations and the size correction", "known_error": "As it's run here, against 9 measured levels of interstitials (all in Si or Ge), this method was 0.23 eV off on average, or 20% of the gap (54% at worst), and mostly too high, where guessing mid-gap is 26% off. Any that it didn't find in the gap (2) count as at its edge. That missed our pass mark, since it lacked over a fifth of the levels. It gave no value for 1 more. The tests of the method as it's run here weren't blind: the calculation, and our rules for which values count, were refined after results on those cases had been seen, though nothing was fitted to them."}, "values": {"host_band_gap_eV": 1.78, "stable_charges": [1, 0], "transition_levels": [{"charges": "+1/0", "rests_on": "a hydrogen-like model with r²SCAN's band mass", "above_valence_band_eV": 1.75, "below_conduction_band_eV": 0.03, "kind": "shallow donor"}]}}}, "agreement": "The functionals r²SCAN, HSE06 and DD-RSH-CAM agree that this defect can turn positive (a donor level), and that it is stable at a charge of +1 and 0. A level counts here however deep it is, and needn't dope the crystal. The one level that can be compared is (+1/0): r²SCAN, HSE06 and DD-RSH-CAM make it shallow by the same hydrogen-like model, and differ by under 1% of the gap. These results aren't independent: the hybrids start from r²SCAN's structures and spins, or from each other's, and try no other charge, and r²SCAN takes HSE06's band edges.", "formation_energy_from_the_elements_in_mid_gap": {"about": "The guest comes from its element at 0 K, and any atom that it replaces returns to its own, so no compound limits their chemical potentials. The Fermi level is in the middle of HSE06's gap, and each method has its own lowest charge there. The elements have r²SCAN's structures and magnetic orders in each method, but for weak moments and moves worth under 0.05 eV, and any change that r²SCAN found in a larger supercell is added in each. Unless it's noted otherwise, the r²SCAN and rev-vdW-DF2 values are VASP's, shifted by our DFT code's difference from it on single points in r²SCAN. The HSE06 value comes from the same code and supercells as its levels, with no dispersion forces. The rev-vdW-DF2 value comes from single points in VASP on r²SCAN's structures and spins, at each charge within 0.5 eV of the lowest in r²SCAN. HSE06's and rev-vdW-DF2's formation energies haven't been checked against measurements.", "r²SCAN": {"program": "VASP, shifted towards our DFT code", "charge": 1, "energy_eV": 1.24}, "HSE06": {"program": "our DFT code", "charge": 1, "energy_eV": 1.0, "by_charge_with_fermi_level_at_valence_band_top_eV": {"+1": 0.17}}, "rev-vdW-DF2": {"program": "VASP, shifted towards our DFT code", "charge": 1, "energy_eV": 1.21}, "agreement": {"on_the_sign": "they agree", "spread_eV": 0.24, "spread_as_percent_of_the_mean_size": 21}}, "explaining_quantities": {"about": "These are for the first supercell, and the charges that came out stable, except those whose energy is only an estimate. Each functional relaxes from the last one's structure, and stops once it's predicted to gain under 8 meV more (16 in r²SCAN, after its first step), so distances may be a few hundredths of an Å off its own minimum, or still the last one's. One k-point can split bonds that should be equal, by as much as 6% for a soft centre in a narrow gap, and so a splitting of that size doesn't show a real distortion. A guest's move off its site may be false too. Orbitals are Kohn–Sham ones at the supercell's one k-point, which misses the band edges, and count from that functional's own valence-band top with no correction for the cell's charge, so they aren't transition levels. The nearest atoms needn't all be bonded.", "host_band_edges_on_r²SCAN's_structure_with_the_mean_potentials_aligned": {"r²SCAN": {"valence_band_top_eV": 0.0, "conduction_band_bottom_eV": 1.37}, "HSE06": {"valence_band_top_eV": -0.25, "conduction_band_bottom_eV": 1.4}}, "host_static_permittivity_in_r²SCAN_principal_values": [10.5, 10.5, 10.5], "r²SCAN": {"moments_and_shares": "within VASP's atomic spheres", "by_charge": {"+1": {"no_atom_moved_in_this_functional": true, "nearest_atoms_Å": {"As": [2.48, 2.51, 2.52], "Sb": [2.62], "Al": [2.87, 2.89, 2.89, 2.96, 2.97, 2.99]}, "largest_move_of_a_host_atom_Å": 0.13, "the_cell's_moment_μB": 0, "highest_filled_orbital": {"eV": -0.14, "percent_on_the_guest": 6}, "lowest_empty_orbital": {"eV": 1.78, "percent_on_the_guest": 4}}}}, "HSE06": {"moments_and_shares": "Hirshfeld's and Voronoi's, in our DFT code", "by_charge": {"+1": {"nearest_atoms_Å": {"As": [2.48, 2.52, 2.53], "Sb": [2.62], "Al": [2.88, 2.9, 2.91, 2.96, 2.98, 3.0]}, "largest_move_of_a_host_atom_Å": 0.13, "the_cell's_moment_μB": 0, "highest_filled_orbital": {"eV": -0.17, "percent_on_the_guest": 2}, "lowest_empty_orbital": {"eV": 2.08, "percent_on_the_guest": 2}}}}, "DD-RSH-CAM": {"moments_and_shares": "Hirshfeld's and Voronoi's, in our DFT code", "by_charge": {"+1": {"nearest_atoms_Å": {"As": [2.49, 2.52, 2.53], "Sb": [2.63], "Al": [2.89, 2.91, 2.91, 2.96, 2.98, 3.0]}, "largest_move_of_a_host_atom_Å": 0.14, "the_cell's_moment_μB": 0, "highest_filled_orbital": {"eV": -0.19, "percent_on_the_guest": 1}, "lowest_empty_orbital": {"eV": 2.19, "percent_on_the_guest": 1}}}}}, "structure": {"host": {"relaxed_in": "r²SCAN", "relaxed_by": "our DFT code", "cell": {"a": 11.485}, "sites": [["Al", "16e", 0.13, 0.13, 0.13], ["Al", "16e", 0.6246, 0.6246, 0.6246], ["Sb", "4a", 0, 0, 0], ["As", "4b", 0.5, 0.5, 0.5], ["As", "24g", 0.5005, 0.25, 0.25]], "starting_structure": "an ordered model of a disordered alloy, made by putting other elements into a structure from the Materials Project or the Crystallography Open Database and relaxing it with the learned potential PET-OMat"}, "defect_in_r²SCAN": {"supercell_vectors_Å": [[0.0, 11.485, 0.0], [-11.485, 0.0, 0.0], [0.0, 0.0, 11.485]], "the_16_nearest_atoms_from_the_guest_by_charge_Å": {"+1": [["As", -1.45, -1.41, 1.44], ["As", 1.46, 1.49, 1.4], ["As", -1.41, 1.48, -1.47], ["Sb", 1.53, -1.46, -1.55], ["Al", 0.02, 0.03, 2.87], ["Al", -2.89, 0.03, -0.04], ["Al", -0.03, -2.89, 0.01], ["Al", 0.03, 2.96, -0.04], ["Al", 2.97, 0.08, 0.0], ["Al", -0.02, 0.08, -2.99], ["As", 1.47, -4.26, 1.39], ["As", 1.47, -1.41, 4.26], ["As", -1.41, -4.26, -1.48], ["As", -1.42, 1.48, 4.27], ["As", -4.28, -1.41, -1.48], ["As", -4.28, 1.48, 1.4]]}}}, "notes": {"on all the methods": ["Charges from +3 to −1 were calculated, in a supercell of 64 atoms whose images lie 11.5 Å apart. There, at one mean-value k-point, away from Γ, VASP relaxed 113 defect structures with PBEsol, and then, with r²SCAN, the best at each charge that the defect held. A relaxation stops, often at its first step in the second functional, once it is predicted to gain under 4 meV more in the first or 8 meV in the second (16 after its first step), and that gain is counted. One that runs out of steps may have up to 50 meV left. The size correction (after Kumagai and Oba) uses a static permittivity of 10.5. Of the structures in PBEsol, 72 began from random places, at charges of +1, 0 and −1, and nine of these came to no usable end. An earlier best structure at each such charge was also relaxed further in PBEsol, towards a tolerance of 0.2 meV. Where PBEsol left other forms near the best there, the lowest few were relaxed in r²SCAN too. Last, four in PBEsol began from the best structure of a nearby charge. That stage, with its finds carried to nearby charges, lowered the first supercell's own state by 0.08 eV at 0. Since the first supercell's size can decide between close structures, two more of them, at a charge of +1, were relaxed in r²SCAN in a larger one too. No clearly lower state came of that.", "Only its likeliest places and some random ones were calculated, so a lower one may have been missed.", "A guest that takes a host atom's site, and leaves that atom between the others, can count as this defect too, but the search often misses such forms. The values aren't compared with those of the two as separate defects, which may cost less.", "Only the nearest neighbours are listed, so longer bonds may be left out.", "Every value leaves out spin–orbit coupling, which in r²SCAN narrows the host's gap by 0.13 eV (9%).", "The host was relaxed with its symmetry kept. On a coarser k-mesh that both codes took, VASP's gap with the supercell's PAW files differs from our DFT code's in HSE06 by +0.020 eV (+1.2%), and in DD-RSH-CAM by +0.085 eV (+4.8%). The conduction-band bottom is set by our DFT code's gap, so depths below it from VASP's cells would change by as much against VASP's own.", "DD-RSH-CAM's share of exact exchange comes from the electronic permittivity in r²SCAN, and wasn't made self-consistent. Fitted to the screening in the random-phase approximation on r²SCAN's bands, its inverse range is 1.18 Å⁻¹.", "The search can still miss a lower structure. In 91 settled defects of a random sample, twelve further random starting structures at each charge that they held lowered the least energy at some Fermi level by over 0.1 eV in 11, in r²SCAN's first supercell. The median of those falls was 0.4 eV (17% of the gap), and the largest 1.9 eV. Counting unstable charges too, 27 of 424 states fell by over 0.1 eV. This record's search had one more round than was tested there, and how often that still misses a structure wasn't measured.", "At a charge of 0, the search's last stage replaced its earlier state, for a gain of under 0.5 eV. That earlier state could still be the lower in a larger supercell or a hybrid.", "To scale any error here, 0.1 eV is 6% of this crystal's gap in HSE06. The tests and other runs of ours that the methods' notes cite mostly used earlier builds of the programs."], "on r²SCAN": ["Aligned by the mean electrostatic potential, HSE06's valence-band top lies 0.25 eV below r²SCAN's, and its conduction-band bottom 0.03 eV above r²SCAN's, whose gap is 1.37 eV with the supercell's settings. Unless it is said below, a deep level stays put while those edges move, so its depth changes by that edge's shift.", "With r²SCAN, VASP also relaxed the states that are stable or nearly so in a larger supercell, of 128 atoms whose images lie 16.2 Å apart, and corrected them likewise. That changed their energies by 0.00 eV at +1, +0.04 eV at 0 and +0.08 eV at −1. In that cell they and the perfect crystal were last relaxed with four k-points in place of one, which by itself changed their energies by up to 0.03 eV. The results include those changes, while the structures are the first cell's. Any other charge takes the change of the nearest one that was repeated. Counting from the valence-band top, the first cell alone gave (+1/0) shallow, about 0.034 eV from the conduction-band bottom by a hydrogen-like model.", "The level (+1/0) is shallow: no deeper state of its electron was found by a search that began in PBEsol, and a hydrogen-like model with a calculated band mass of 0.28 free-electron masses binds it by roughly 0.034 eV. No negative state was found to be stable in the gap (though the crossing (+1/−1) lies only 0.05 eV inside the conduction band).", "At a charge of +1, it has 3 As at 2.48 to 2.52 Å, 1 Sb at 2.62 Å and 6 Al at 2.87 to 2.99 Å.", "At a charge of −1 it or the atoms near it can rearrange, but the best such structure that was found misses being stable by 0.14 eV where it comes nearest: it has 4 Al at 2.47 to 2.51 Å and 6 As at 2.83 to 3.00 Å.", "These energies put the crystal 20 meV per atom above its competing phases of other formulas, which is within the functional's error, so it is taken as level with them, which narrows the chemical potentials' range or fixes them. From its element at 0 K, whatever else that would form, it costs 0.09 eV less.", "Where Cu has a partly filled d or f shell, its levels are less sure, since r²SCAN misplaces such a shell.", "The chemical potentials rest on energies at 0 K in r²SCAN, by our DFT code, of the elements, the host and any competing phases, each relaxed within its symmetry and searched for lower magnetic states in small cells. Those phases were picked from lists of known and predicted crystals by earlier calculations and learned potentials' estimates, so one may have been missed. Unmeasured cells that seem to be only the host with a little of the guest weren't counted."], "on HSE06": ["Our DFT code then relaxed the perfect cell and three of the defect's structures in HSE06, on the same lattice. The perfect cell's atoms moved by up to 0.01 Å, which gained 0.00 eV, and the defect's structures were given the same moves beforehand. The valence-band top and the gap of 1.66 eV are HSE06's by our DFT code for the crystal's own cell, whose atoms were relaxed likewise, but on a k-mesh and with its symmetry kept. That widened the gap by 0.01 eV.", "At each structure's end our DFT code searched for a lower electronic state, with the net spin free. The atoms were held in that search, so it can miss a state that is lower only once they have moved. For the states that count it found none more than 0.03 eV lower.", "With r²SCAN, VASP also relaxed the states that are stable or nearly so in a larger supercell, of 128 atoms whose images lie 16.2 Å apart, and corrected them likewise. That changed their energies by 0.00 eV at +1, +0.04 eV at 0 and +0.08 eV at −1. In that cell they and the perfect crystal were last relaxed with four k-points in place of one, which by itself changed their energies by up to 0.03 eV. HSE06 wasn't run in that cell, and its energies at those charges are given the same changes. Any other charge takes the change of the nearest one that was repeated.", "As the Fermi level rises through the gap, the defect's charge goes from +1 to 0. (+1/0) is shallow: no deeper state of its electron was found, and a hydrogen-like model with a calculated band mass of 0.28 free-electron masses binds it by roughly 0.034 eV. No negative state was found to be stable in the gap (though the crossing (+1/−1) lies only 0.11 eV inside the conduction band).", "Counting from the valence-band top, the study from r²SCAN's energies, in HSE06's gap of 1.65 eV on r²SCAN's structure, has (+1/0) shallow, about 0.034 eV from the conduction-band bottom by a hydrogen-like model.", "At a charge of +1, it has 3 As at 2.48 to 2.53 Å, 1 Sb at 2.62 Å and 6 Al at 2.88 to 3.00 Å.", "At a charge of −1 it can rearrange, but the best such structure that was found misses being stable by 0.26 eV where it comes nearest: it has 4 Al at 2.49 to 2.52 Å and 6 As at 2.82 to 3.00 Å.", "The defect's own relaxation in HSE06 gained 0.01 eV at +1, 0.02 eV at 0 and 0.02 eV at −1.", "Where Cu has a partly filled d or f shell, its levels are less sure, since its starting structures and spins come from semilocal functionals, and a hybrid too can misplace such a shell.", "A shallow level's depth isn't the hybrid's own, since the model takes the mass and permittivity that the study in r²SCAN used."], "on DD-RSH-CAM": ["Our DFT code then relaxed the perfect cell and three of the defect's structures in DD-RSH-CAM, on the same lattice. The perfect cell's atoms moved by up to 0.01 Å, which gained 0.00 eV, and the defect's structures were given the same moves beforehand. The valence-band top and the gap of 1.78 eV are DD-RSH-CAM's by our DFT code for the crystal's own cell, whose atoms were relaxed likewise, but on a k-mesh and with its symmetry kept. That hardly changed the gap. DD-RSH-CAM's share of exact exchange falls from 100% at short range to 12% at long range, which is the inverse of the crystal's electronic permittivity, and is half way between at 0.4 Å.", "At each structure's end our DFT code searched for a lower electronic state, with the net spin free. The atoms were held in that search, so it can miss a state that is lower only once they have moved. For the states that count it found none more than 0.03 eV lower.", "With r²SCAN, VASP also relaxed the states that are stable or nearly so in a larger supercell, of 128 atoms whose images lie 16.2 Å apart, and corrected them likewise. That changed their energies by 0.00 eV at +1, +0.04 eV at 0 and +0.08 eV at −1. In that cell they and the perfect crystal were last relaxed with four k-points in place of one, which by itself changed their energies by up to 0.03 eV. DD-RSH-CAM wasn't run in that cell, and its energies at those charges are given the same changes. Any other charge takes the change of the nearest one that was repeated.", "As the Fermi level rises through the gap, the defect's charge goes from +1 to 0. (+1/0) is shallow: no deeper state of its electron was found, and a hydrogen-like model with a calculated band mass of 0.28 free-electron masses binds it by roughly 0.034 eV. No negative state was found to be stable in the gap (though the crossing (+1/−1) lies only 0.08 eV inside the conduction band).", "Counting from the valence-band top, the study from r²SCAN's energies, in HSE06's gap of 1.7 eV, has (+1/0) shallow, about 0.034 eV from the conduction-band bottom by a hydrogen-like model.", "At a charge of +1, it has 3 As at 2.49 to 2.53 Å, 1 Sb at 2.63 Å and 6 Al at 2.89 to 3.00 Å.", "At a charge of −1 it can rearrange, but the best such structure that was found misses being stable by 0.20 eV where it comes nearest: it has 4 Al at 2.51 to 2.55 Å and 6 As at 2.81 to 2.97 Å.", "The defect's own relaxation in DD-RSH-CAM gained 0.01 eV at +1, 0.05 eV at 0 and 0.05 eV at −1.", "Where Cu has a partly filled d or f shell, its levels are less sure, since its starting structures and spins come from semilocal functionals, and a hybrid too can misplace such a shell.", "A shallow level's depth isn't the hybrid's own, since the model takes the mass and permittivity that the study in r²SCAN used."]}, "run_times": ["HSE06 single point, with a search for lower states, in our DFT code (64 atoms): 387 s on 8 vCPUs (Intel Xeon).", "HSE06 relaxation, with a search for lower states, in our DFT code, 4 runs (64 to 65 atoms): 137 to 578 s each on 8 vCPUs (AMD EPYC).", "HSE06 band edges of the host in our DFT code, 2 runs (16 atoms): 43 s each on 16 vCPUs (Intel Xeon).", "HSE06 relaxation of the host's own cell in our DFT code (16 atoms): 30 s on 8 vCPUs (AMD EPYC).", "DD-RSH-CAM single point, with a search for lower states, in our DFT code (64 atoms): 509 s on 8 vCPUs (Intel Xeon).", "DD-RSH-CAM relaxation, with a search for lower states, in our DFT code, 4 runs (64 to 65 atoms): 352 to 921 s each on 8 vCPUs (AMD EPYC, Intel Xeon).", "DD-RSH-CAM band edges of the host in our DFT code (16 atoms): 89 s on 16 vCPUs (Intel Xeon).", "DD-RSH-CAM relaxation of the host's own cell in our DFT code (16 atoms): 45 s on 8 vCPUs (AMD EPYC).", "HSE06 single point of a reference in our DFT code (1 atoms): 14 s on 8 vCPUs (AMD EPYC).", "r²SCAN single point, with a search for lower states, in our DFT code, 2 runs (64 to 65 atoms): 37 to 132 s each on 8 vCPUs (AMD EPYC, Intel Xeon).", "r²SCAN single point of a reference in our DFT code (1 atoms): 4 s on 8 vCPUs (AMD EPYC)."]}